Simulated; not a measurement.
{"formula": "Li7USe6", "space_group": "R3", "property": "effective masses", "method": {"name": "r²SCAN without spin–orbit coupling or phonons, as the bare bands' conductivity masses, averaged over each edge's carriers at 300 K", "program": "The DFT code and BoltzTraP2 26.3.1"}, "notes": ["A carrier's mass is the harmonic mean over directions.", "The distance to the next band is the least at one k-point, among the states within 0.1 eV of the edge.", "The moments are held in their order, which a real crystal may have lost at 300 K. Another order, even of nearly the same energy, can halve or double a heavy mass.", "Values are capped at 50 mₑ. A heavier mass is only rough, and the interpolation's noise can make it far too light.", "In reality an actinide's 5f bands are much changed by spin–orbit coupling and by correlation, which are left out, so the figures for any edge that is made of them are only a rough guide.", "The remaining notes are on the crystal's structure and ground state.", "A partly filled 5f shell has several states in r²SCAN, and a calculation can end in one that is up to 0.1 eV per atom above the lowest, with another gap and another ranking of the magnetic orders.", "The ground state's moments on uranium are the spins alone, without the orbital moments that spin–orbit coupling brings. The real moments on uranium, and their order, may be quite different, or they may vanish.", "r²SCAN puts the filled 5f levels of uranium too high and the empty ones too low, so the real gap may be much wider than r²SCAN's.", "With spin–orbit coupling a gap in r²SCAN is usually too narrow, so it needn't be nearer the real one than the gap without.", "r²SCAN can choose the wrong magnetic order, or give one to a crystal that really has none."], "caution": "Some of these results are doubtful; see the notes after them.", "values": {"electron_mass_mₑ": 13, "electron_masses_by_direction_mₑ": {"in the ab plane": 8.7, "along c": "over 50"}, "electron_density_of_states_mass_mₑ": 14, "effective_density_of_conduction_states_at_300_K_per_cm3": 1.3e+21, "distance_to_the_next_conduction_band_of_its_spin_eV": 0.02, "hole_mass_mₑ": "over 50", "hole_masses_by_direction_mₑ": {"in the ab plane": "over 50", "along c": "over 50"}, "hole_density_of_states_mass_mₑ": 21, "effective_density_of_valence_states_at_300_K_per_cm3": 2.5e+21, "distance_to_the_next_valence_band_of_its_spin_eV": 0.17}, "structure": {"cell": {"a": 7.283, "c": 19.572}, "sites": [["Li", "3a", 0, 0, 0], ["Li", "9b", 0.004, 0.7051, 0.5532], ["Li", "9b", 0.0072, 0.3638, 0.4567], ["U", "3a", 0, 0, 0.3383], ["Se", "9b", 0.0288, 0.6746, 0.0861], ["Se", "9b", 0.0357, 0.3415, 0.9238]], "relaxed_in": "r²SCAN", "starting_structure": "a calculated one from the Alexandria database"}, "ground_state": {"method": "r²SCAN", "program": "dft", "energy_above_hull_meV_per_atom": 21, "magnetic_order": "antiferromagnetic"}, "notes_on_the_results": {"notes": ["Electrons: 8.72 mₑ in the ab plane and 340 along c, with a harmonic mean of 12.9. Their density-of-states mass, with all bands and valleys, is 13.6 mₑ. At the edge's own wavevector, the next band of its spin lies 0.08 eV higher. Among the states within 0.1 eV of the edge, that vertical distance falls to about 0.02 eV.", "Holes: 350 mₑ in the ab plane and 5800 along c, with a harmonic mean of 520. Their density-of-states mass, with all bands and valleys, is 21.3 mₑ. At the edge's own wavevector, the next band of its spin lies 0.21 eV lower. Among the states within 0.1 eV of the edge, that vertical distance falls to about 0.17 eV.", "HSE06 puts a band edge in another valley, so the masses may differ from these.", "The magnetic cell is twice as large as the crystal's primitive cell. That folds the bands, so the next band can be the same one, brought from another wavevector.", "The remaining notes are on the crystal's structure and ground state.", "The ground state's band edges weren't searched for again with spin–orbit coupling, so its gap with that may be too wide."], "on_the_method": {"known_error": "We have no test on magnets or on bands as narrow as its electrons' and holes', whose masses depend strongly on the functional, and whose real carriers often hop as small polarons."}}, "run_times": {"this_property": ["r²SCAN single point with band energies, 5 runs (28 atoms, 64 k-points, spin-polarised): from 28 s (bands at 2 k-points) to 8.4 min (bands at 320 k-points) on 16 vCPUs (Intel Xeon), summing to 18 min.", "BoltzTraP2, band interpolation and Boltzmann transport (28 atoms, 30 bands, 148 irreducible k-points): 6 s on 4 vCPUs (Intel Xeon).", "Together these used 4.9 vCPU-hours."]}}